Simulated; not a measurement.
{"formula": "Ga3Al", "space_group": "Cmmm", "property": "optical response and colour of a metal", "method": {"name": "r²SCAN", "program": "dft", "known_error": "In our tests on 21 metals, its reflectance near 633 nm missed the measured one by 4 percentage points in the median, but by 19 to 28 in copper, TiN and AuAl₂, and in an earlier test by 38 in VN."}, "notes": ["The spectrum is that of independent particles, without local fields or spin–orbit coupling. The free electrons' damping isn't calculated, but taken as 0.1 eV. The transitions between bands are smeared by 0.1 eV, and their lifetimes, which would smooth peaks and dips, are left out.", "A reflectance is a flat surface's at normal incidence, and the colour is that of its mirror reflection in daylight. They and ε are means over polarisations. The film is free-standing and has that mean ε, and the sunlight is AM1.5G. The sphere is far smaller than the wavelength, and a value for a range is a mean over photon energy.", "The lowest plasmon is taken as the first energy at which ε₁ rises through zero with an ε₂ under 2, or under 5 if that zero is sharp. The strongest peak of energy loss can lie far higher. Over 8 eV ε₁ often grazes zero, so the plasmon can be many eV wide, and another zero could have counted. Its energy hasn't been tested against measurement."], "structure": {"cell": {"a": 5.8, "b": 8.022, "c": 2.947}, "sites": [["Ga", "2a", 0, 0, 0], ["Ga", "4f", 0.25, 0.25, 0.5], ["Al", "2b", 0.5, 0, 0]], "relaxed_in": "r²SCAN", "starting_structure": "a calculated one from the Alexandria database"}, "values": {"unscreened_plasma_energy_of_free_electrons_eV": 12.0, "least_unscreened_plasma_energy_over_polarisations_eV": 11.76, "polarisation_of_plasmon_and_onset": "none, as they are those of the mean ε", "lowest_plasmon_eV": 14.17, "interband_onset_eV": null, "reflectance_percent": {"450 nm": 94, "550 nm": 94, "633 nm": 95, "650 nm": 95}, "permittivity_at_633_nm": {"ε1": -63, "ε2": 15}, "interband_ε2": {"0.5 eV": 220, "0.75 eV": 149, "1 eV": 88, "1.25 eV": 48, "1.5 eV": 29, "2 eV": 12, "3 eV": 3.7, "5 eV": 0.75}, "plasmonic_quality_−ε1/ε2_at_633_nm": 4.3, "colour_CIELAB": {"L*": 98, "a*": 0, "b*": 0, "C*": 0}, "sunlight_absorbed_by_an_opaque_piece_percent": 6, "daylight_through_a_10_nm_film_percent": 8, "width_of_hyperbolic_range_eV": 0.0, "absorption_of_a_small_sphere_in_water_um2_per_um3": {"400 to 700 nm": 1.5, "700 to 1350 nm": 0.4}, "mean_interband_ε2_from_800_to_2500_nm": 98}, "ground_state": {"method": "r²SCAN", "program": "dft", "energy_above_hull_meV_per_atom": 126, "magnetic_order": "none"}, "notes_on_the_results": {"notes": ["The free electrons' plasma energy is 12.00 eV (12.4 along a, 11.8 along b and 11.8 along c). With the transitions between bands, the lowest plasmon lies at 14.17 eV, where the mean ε₁ rises through zero and ε₂, with the free electrons' part, is 0.03.", "The mean ε₂ of the transitions between bands is already over 1 at 0.3 eV, the lowest energy that is looked at, so no onset is given. But it falls under 1 higher up. Counting only energies below 5 eV, it stays there longest from 4.58 eV, and that stretch lasts up to 19 eV, as far as is looked. A clear window, in which it stays under 1 just above the plasmon, is looked for only where the plasmon lies under 5 eV.", "At 633 nm, depending on the polarisation, it reflects 96% along a, 93% along b and 95% along c, a contrast of 2 points by the unrounded values.", "The absorption of a small sphere of it in water has no strong, clear peak between 0.5 and 5 eV, but rises to 14 μm² per μm³ by 5 eV. The sphere's plasmon needs ε₁ near −3.5 and a small ε₂."]}, "run_times": {"this_property": ["r²SCAN single point with independent-particle optics (4 atoms, 864 k-points, 432-point k-mesh for the optics, 44 bands, k·p interpolation between the k-points): 62 s on 4 vCPUs (AMD EPYC)."]}}